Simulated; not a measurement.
{"formula": "Sr4Zr4O11", "space_group": "Pm", "property": "Bader charges", "method": {"name": "r²SCAN, with Bader's analysis of the density", "program": "our DFT code", "known_error": "In our tests on over 100 crystals, our DFT code's and VASP's mean charges of an element differed by 0.01 e in the median, and by about 0.3 e at most, in perchlorates, where our DFT code's match a calculation with all the electrons."}, "notes": ["Sites are numbered by element in the order of the structure's list, and are given only where an element's atoms differ by 0.05 e or more.", "A Bader charge is not an oxidation state: in a salt it's usually smaller, and in an alloy it also counts how the atoms share the space.", "Our own script averages the atoms' charges, and gives any maximum of the density on a bond between two like atoms of a non-metal or metalloid to those atoms."], "caution": "The crystal's structure or ground state is in some doubt; see the notes after the results.", "structure": {"cell": {"a": 5.8, "b": 8.219, "c": 5.841, "beta": 90.09}, "sites": [["Sr", "1a", 0, 0, 0], ["Sr", "1a", 0.4911, 0, 0.5046], ["Sr", "1b", 0.4974, 0.5, 0.4575], ["Sr", "1b", 0.9775, 0.5, 0.942], ["Zr", "2c", 0.4949, 0.2492, 0.9752], ["Zr", "2c", 0.9938, 0.2507, 0.4728], ["O", "1a", 0.5713, 0, 0.9492], ["O", "1a", 0.9277, 0, 0.4508], ["O", "1b", 0.0622, 0.5, 0.492], ["O", "2c", 0.2116, 0.2134, 0.7583], ["O", "2c", 0.2835, 0.2164, 0.2567], ["O", "2c", 0.7112, 0.2834, 0.6877], ["O", "2c", 0.7797, 0.2866, 0.1867]], "relaxed_in": "r²SCAN", "starting_structure": "a calculated one from the Open Quantum Materials Database"}, "values": {"mean_charges_e": {"Sr": 1.57, "Zr": 2.34, "O": -1.42}, "charges_of_unlike_sites_e": {"Sr1": 1.62, "Sr2": 1.62, "Sr3": 1.53, "Sr4": 1.52, "Zr1": 2.05, "Zr2": 2.64}, "mean_basin_volumes_Å3": {"Sr": 17.0, "Zr": 12.9, "O": 14.5}}, "ground_state": {"method": "r²SCAN", "program": "our DFT code", "energy_above_hull_meV_per_atom": 57, "magnetic_order": "none"}, "notes_on_the_results": {"notes": ["The remaining notes are on the crystal's structure and ground state.", "In r²SCAN, a gap as narrow as this crystal's is often half the real one, or less."]}, "run_times": {"this_property": ["Our DFT code, r²SCAN single point with Bader charges (19 atoms, 150 k-points): 15 s on 16 vCPUs (AMD EPYC)."]}}